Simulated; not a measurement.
{"series": "Ions by the loss of NHMe2 from MBr3(NHMe2), in the gas", "what_changes": "the central atom, M", "about": "These values are gathered from the members' own records, and the series may have further members that aren't given here. A pair of members is compared in the methods that have both. The methods disagree on it if two put it in opposite orders, each by more than any stated margin, and it's otherwise too close to tell if one is within that margin. Signs are counted likewise. A percentage is null where the mean size is within the margin. Agreement between methods doesn't show that they're right.", "quantities": [{"quantity": "the threshold at 0 K of dissociative ionisation, in eV", "methods_and_checks": ["A threshold is the least energy that an electron has to bring for the parts at rest, with no barrier or resonance calculated, and a negative one means that the step gives out energy. Single points in PySCF, in a triple-zeta basis with diffuse functions (quadruple zeta for CCSD(T)), on ωB97X-D3(BJ) structures, with a shared spin–orbit shift and, unless the value is vertical, zero-point energy. A member may never have been made. Each ion has the lowest form that any start reached. Other isomers weren't searched for, and may lie lower. The check that follows covers only the members that are marked as within it. On 16 measured thresholds of dissociative ionisation (of halomethanes, three hydrides and three carbonyls), ωB97M-V is off by a mean of 0.25 eV (2.1%), which passes the limit of 3% that was set beforehand, as do its trends."], "members": [{"member": "e⁻ + BBr3(NHMe2) → BBr3⁺ + HNMe2 + 2 e⁻", "ωB97M-V": 11.85, "PBE0-D3(BJ)": 11.67, "r²SCAN-D4": 11.51, "B2GP-PLYP-D3(BJ)": 11.8, "CCSD(T)": 12.0}, {"member": "e⁻ + AlBr3(NHMe2) → AlBr3⁺ + HNMe2 + 2 e⁻", "ωB97M-V": 12.26, "PBE0-D3(BJ)": 12.09, "r²SCAN-D4": 12.03, "B2GP-PLYP-D3(BJ)": 12.27, "CCSD(T)": 12.41}, {"member": "e⁻ + GaBr3(NHMe2) → GaBr3⁺ + HNMe2 + 2 e⁻", "ωB97M-V": 11.92, "PBE0-D3(BJ)": 11.74, "r²SCAN-D4": 11.73, "B2GP-PLYP-D3(BJ)": 11.96, "CCSD(T)": 12.09}, {"member": "e⁻ + InBr3(NHMe2) → InBr3⁺ + HNMe2 + 2 e⁻", "ωB97M-V": 11.62, "PBE0-D3(BJ)": 11.42, "r²SCAN-D4": 11.42, "B2GP-PLYP-D3(BJ)": 11.64, "CCSD(T)": 11.76}], "agreement": {"margin": 0.05, "all methods": {"on_each_member's_sign": {"agree": 4, "disagree": 0}, "on_each_pair's_order": {"agree": 6, "disagree": 0}}, "PBE0-D3(BJ) against ωB97M-V": {"on_each_member's_sign": {"agree": 4, "disagree": 0}, "on_each_pair's_order": {"agree": 6, "disagree": 0}, "mean_difference": -0.182, "mean_absolute_difference_as_percent_of_the_mean_size": 1.5, "mean_absolute_difference_in_changes_between_members_as_percent_of_their_mean_size": 4.5}, "r²SCAN-D4 against ωB97M-V": {"on_each_member's_sign": {"agree": 4, "disagree": 0}, "on_each_pair's_order": {"agree": 6, "disagree": 0}, "mean_difference": -0.24, "mean_absolute_difference_as_percent_of_the_mean_size": 2.0, "mean_absolute_difference_in_changes_between_members_as_percent_of_their_mean_size": 24.1}, "B2GP-PLYP-D3(BJ) against ωB97M-V": {"on_each_member's_sign": {"agree": 4, "disagree": 0}, "on_each_pair's_order": {"agree": 6, "disagree": 0}, "mean_difference": 0.005, "mean_absolute_difference_as_percent_of_the_mean_size": 0.3, "mean_absolute_difference_in_changes_between_members_as_percent_of_their_mean_size": 14.1}, "CCSD(T) against ωB97M-V": {"on_each_member's_sign": {"agree": 4, "disagree": 0}, "on_each_pair's_order": {"agree": 6, "disagree": 0}, "mean_difference": 0.153, "mean_absolute_difference_as_percent_of_the_mean_size": 1.3, "mean_absolute_difference_in_changes_between_members_as_percent_of_their_mean_size": 4.5}}}, {"quantity": "the threshold at 0 K of dissociative attachment, with the electron on what remains, in eV", "methods_and_checks": ["A threshold is the least energy that an electron has to bring for the parts at rest, with no barrier or resonance calculated, and a negative one means that the step gives out energy. Single points in PySCF, in a triple-zeta basis with diffuse functions (quadruple zeta for CCSD(T)), on ωB97X-D3(BJ) structures, with a shared spin–orbit shift and, unless the value is vertical, zero-point energy. A member may never have been made. Each ion has the lowest form that any start reached. Other isomers weren't searched for, and may lie lower. Thresholds of attachment aren't checked against measurements."], "members": [{"member": "e⁻ + BBr3(NHMe2) → BBr3⁻ + HNMe2", "ωB97M-V": 0.69, "PBE0-D3(BJ)": 0.51, "r²SCAN-D4": 0.34, "B2GP-PLYP-D3(BJ)": 0.62, "CCSD(T)": 0.63}, {"member": "e⁻ + AlBr3(NHMe2) → AlBr3⁻ + HNMe2", "ωB97M-V": 0.39, "PBE0-D3(BJ)": 0.2, "r²SCAN-D4": 0.14, "B2GP-PLYP-D3(BJ)": 0.36, "CCSD(T)": 0.34}, {"member": "e⁻ + GaBr3(NHMe2) → GaBr3⁻ + HNMe2", "ωB97M-V": -0.49, "PBE0-D3(BJ)": -0.53, "r²SCAN-D4": -0.6, "B2GP-PLYP-D3(BJ)": -0.36, "CCSD(T)": -0.36}, {"member": "e⁻ + InBr3(NHMe2) → InBr3⁻ + HNMe2", "ωB97M-V": -0.99, "PBE0-D3(BJ)": -1.05, "r²SCAN-D4": -1.12, "B2GP-PLYP-D3(BJ)": -0.93, "CCSD(T)": -0.93}], "agreement": {"margin": 0.05, "all methods": {"on_each_member's_sign": {"agree": 4, "disagree": 0}, "on_each_pair's_order": {"agree": 6, "disagree": 0}}, "PBE0-D3(BJ) against ωB97M-V": {"on_each_member's_sign": {"agree": 4, "disagree": 0}, "on_each_pair's_order": {"agree": 6, "disagree": 0}, "mean_difference": -0.118, "mean_absolute_difference_as_percent_of_the_mean_size": 18.4, "mean_absolute_difference_in_changes_between_members_as_percent_of_their_mean_size": 9.6}, "r²SCAN-D4 against ωB97M-V": {"on_each_member's_sign": {"agree": 4, "disagree": 0}, "on_each_pair's_order": {"agree": 6, "disagree": 0}, "mean_difference": -0.21, "mean_absolute_difference_as_percent_of_the_mean_size": 32.8, "mean_absolute_difference_in_changes_between_members_as_percent_of_their_mean_size": 14.2}, "B2GP-PLYP-D3(BJ) against ωB97M-V": {"on_each_member's_sign": {"agree": 4, "disagree": 0}, "on_each_pair's_order": {"agree": 6, "disagree": 0}, "mean_difference": 0.0225, "mean_absolute_difference_as_percent_of_the_mean_size": 11.3, "mean_absolute_difference_in_changes_between_members_as_percent_of_their_mean_size": 11.7}, "CCSD(T) against ωB97M-V": {"on_each_member's_sign": {"agree": 4, "disagree": 0}, "on_each_pair's_order": {"agree": 6, "disagree": 0}, "mean_difference": 0.02, "mean_absolute_difference_as_percent_of_the_mean_size": 11.7, "mean_absolute_difference_in_changes_between_members_as_percent_of_their_mean_size": 11.5}}}]}